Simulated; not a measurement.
{"formula": "Ba2Fe2P2N", "space_group": "C2/m", "property": "orbital make-up of the electronic states", "method": {"name": "r²SCAN, with Löwdin's projections of the states", "program": "our DFT code", "known_error": "In our tests on 61 crystals, our DFT code and VASP agreed within 0.05 eV on a centre and 1 point on a share nine times in ten, but another choice of orbitals often changes a share by 10 to 60% of itself, and typically moves a centre by 0.1 eV, or by 0.3 for an early metal's d and 0.7 for a metal's p."}, "notes": ["Our DFT code projects the states on free atoms' orbitals, made orthogonal by Löwdin's method, and our own script averages over energy, so counts and shares are approximate.", "A shell's centre is the mean energy of the middle 80% of its filled states, over all its element's atoms, and its marks are the means around their 10% and 90% points. Its count includes its share of the bonds, so a formally empty shell has one too.", "What a shell has below the lowest energy that is counted, as in the 2s bands of N, O and F, is left out, so its count can be short.", "Energies are from the valence-band top, and states are counted down to −12 eV, or −17 for Ba 5p. A shell may have gaps between its marks, so its centre is a mean and needn't be a level. Weight in a distant band can pull a mark far out, and the centre too.", "The shares of the highest filled and the lowest empty state are means over any states that are degenerate with them. Those within 0.3 eV can differ, since a flatter band nearby can outweigh that state.", "The rest of the states lies in shells that aren't named, such as most elements' outer s, or in no orbital, as between the atoms. Most metals' empty p shells aren't projected on, so their neighbours' counts and shares take in part of that weight.", "The empty d shell of Ba is projected on for the shares, and not for the counts.", "The d shell of Ba is wide enough to take in part of the neighbours' states, so its weight in the filled states can be too high.", "These states are calculated without spin–orbit coupling, which would split Ba 5p.", "The remaining notes are on the crystal's structure and ground state.", "r²SCAN's large moments can open a gap in a chalcogenide or pnictide of Fe, Co or Ni that is really a metal, as FeSe is, though a real gap may also be over twice as wide.", "r²SCAN can choose the wrong magnetic order, or give one to a crystal that really has none."], "caution": "The crystal's structure or ground state is in some doubt; see the notes after the results.", "structure": {"cell": {"a": 11.454, "b": 3.992, "c": 7.459, "beta": 122.07}, "sites": [["Ba", "4i", 0.447, 0, 0.6922], ["Fe", "4i", 0.1799, 0, 0.0649], ["P", "4i", 0.2002, 0, 0.7648], ["N", "2a", 0, 0, 0]], "relaxed_in": "r²SCAN", "starting_structure": "a calculated one from the Alexandria database"}, "values": {"filled_shells": {"Ba 5p": {"electrons_per_atom": 6.0, "centre_eV": -13.23, "lower_mark_eV": -13.9, "upper_mark_eV": -12.1}, "Fe 3d": {"electrons_per_atom": 6.5, "centre_eV": -2.99, "lower_mark_eV": -4.8, "upper_mark_eV": -0.7}, "P 3p": {"electrons_per_atom": 4.4, "centre_eV": -2.71, "lower_mark_eV": -4.5, "upper_mark_eV": -0.8}, "N 2p": {"electrons_per_atom": 4.4, "centre_eV": -3.29, "lower_mark_eV": -5.3, "upper_mark_eV": -1.3}}, "shares_within_0.3_eV_of_the_valence_band_top_percent": {"Fe 3d": 61, "P 3p": 19, "Ba 5d": 8, "N 2p": 5, "the rest": 8}, "shares_within_0.3_eV_of_the_conduction_band_bottom_percent": {"Fe 3d": 43, "Ba 5d": 36, "P 3p": 7, "N 2p": 3, "the rest": 11}, "shares_of_the_highest_filled_state_percent": {"Fe 3d": 42, "P 3p": 34, "N 2p": 8, "Ba 5d": 7, "the rest": 8}, "shares_of_the_lowest_empty_state_percent": {"Ba 5d": 47, "Fe 3d": 29, "P 3p": 7, "N 2p": 3, "the rest": 14}}, "ground_state": {"method": "r²SCAN", "program": "our DFT code", "energy_above_hull_meV_per_atom": 0, "magnetic_order": "antiferromagnetic"}, "notes_on_the_results": {"notes": ["The highest energy at which Ba 5p holds most of the states is −12.34 eV, and the next band begins 1.25 eV above that.", "The remaining notes are on the crystal's structure and ground state.", "In its magnetic order, a distortion shifts atoms by up to 0.03 Å, which is averaged out in the structure that is given."]}, "run_times": {"this_property": ["Our DFT code, r²SCAN single point with density of states, 2 runs (28 atoms, 48 k-points, 336-point k-mesh for the density of states, spin-polarised): 2.1 min each on 16 vCPUs (AMD EPYC).", "Of these, the runs added for the analysis of the shells (methods run: r²SCAN) used 33 vCPU-minutes.", "Of these, the runs added for the analysis of the band edges (methods run: r²SCAN) used 34 vCPU-minutes.", "A calculation may also rest on runs that weren't added for it."]}}